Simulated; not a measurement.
{"formula": "Sr2RhRuO6", "space_group": "R-3", "property": "surface energy and band edges", "of": {"face": "(1 0 -1 4)", "termination": "2 O, with Sr2RhRuO2 at 1.21 Å beneath it as cut"}, "method": {"name": "r²SCAN on a slab, with HSE06 for the band edges that are marked so", "program": "dft", "known_error": "Magnets with a gap are untested, and on ten faces of other crystals ionisation energies were on average 0.8 eV too low in r²SCAN and 0.4 eV off in HSE06, and up to 1.7 and 1.1 too low."}, "notes": ["The slab was started in the crystal's magnetic order, and no other was tried at the face.", "The band edges are the crystal's own, and leave out the face's states in the gap.", "The moments are sizes, for each element's outermost atoms, however deep those lie. Each is within a sphere whose radius is about 0.4 of its atom's shortest bond, so a change in that bond at the face changes the value by that alone.", "The cut breaks 18.1 Sr–O (2.77 to 2.78 Å), 4.5 Rh–O (2.03 Å) and 4.5 Ru–O (1.96 Å) bonds per nm², for the two new faces together.", "The slab's atoms weren't shaken in DFT, so any distortion that orders the orbitals at the face may have been missed. In our tests with a U on six faces whose ions have a choice of orbitals, shaking lowered two surface energies, by 12 and 23%.", "The slab is bare and stoichiometric. A learned potential (PET-OMat) chose its cut and starting positions, from which r²SCAN relaxed it, with its middle held. A reconstruction may have been missed.", "The remaining notes are on the crystal's structure and ground state.", "r²SCAN can choose the wrong magnetic order, or give one to a crystal that really has none."], "caution": "Some of these results are doubtful; see the notes after them.", "structure": {"cell": {"a": 5.618, "c": 13.327}, "sites": [["Sr", "6c", 0, 0, 0.2494], ["Rh", "3a", 0, 0, 0], ["Ru", "3b", 0, 0, 0.5], ["O", "18f", 0.0074, 0.4427, 0.2492]], "relaxed_in": "r²SCAN", "starting_structure": "a calculated one from the Alexandria database", "slab": {"atoms": 60, "thickness_A": 16.5, "surface_cell": {"a": 5.62, "b": 7.86, "gamma": 90.0}}}, "values": {"surface_energy_J_per_m2": 1.36, "ionisation_energy_eV": 5.26, "electron_affinity_eV": 5.09, "ionisation_energy_hse06_eV": 6.17, "electron_affinity_hse06_eV": 4.84, "gap_at_face_eV": 0.05, "filled_surface_states_above_valence_top_eV": 0.12, "tensile_surface_stress_averaged_over_directions_N_per_m": 0.4, "outer_atoms_move_out_from_slab_middle_A": {"O": -0.15}, "moment_within_spheres_of_topmost_atoms_μB": {"Ru": 1.26}, "their_moment_within_spheres_in_the_crystal_μB": {"Ru": 1.45}}, "ground_state": {"method": "r²SCAN", "program": "dft", "energy_above_hull_meV_per_atom": 0, "magnetic_order": "ferromagnetic"}, "notes_on_the_results": {"notes": ["The surface stress isn't converged with thickness: a thinner slab gives 1.0 N/m.", "Another cut of this face gives 1.47 J/m².", "The remaining notes are on the crystal's structure and ground state.", "Without a U, the gap in r²SCAN of a compound with moments on an open d shell can be several times too narrow.", "The ground state leaves out spin–orbit coupling, which is strong on Ru, and can change or remove the moments, and with them the order and any gap."]}, "run_times": {"this_property": ["The learned potential PET-OMat, first guess at the structure, which DFT may not use (10 atoms): 10 s on 4 vCPUs (AMD EPYC).", "The learned potential PET-OMat, screening and relaxations of candidate slabs, 4 runs (at most 96 atoms): from 1.7 min (1 face) to 6.7 min (13 faces) on 16 vCPUs (AMD EPYC), summing to 14 min.", "r²SCAN relaxation in a fixed cell, 11 runs (spin-polarised, cell with vacuum): from 27 s (30 atoms, 16 k-points, 6 steps) to 3.7 min (100 atoms, 12 k-points, 8 steps) on 16 vCPUs (AMD EPYC), summing to 19 min.", "r²SCAN single point, 20 runs (spin-polarised): from 17 s (30 atoms, 16 k-points, cell with vacuum) to 5.3 min (60 atoms, 70 k-points, cell with vacuum) on 16 vCPUs (AMD EPYC), summing to 27 min.", "r²SCAN single point (10 atoms, 200 k-points, spin-polarised): 29 s on 4 vCPUs (AMD EPYC).", "r²SCAN single point with band energies, 3 runs (spin-polarised, cell with vacuum): from 2.9 min (60 atoms, 20 k-points, bands at 29 k-points) to 5.4 min (60 atoms, 70 k-points, bands at 29 k-points) on 16 vCPUs (AMD EPYC), summing to 14 min.", "r²SCAN single point with band energies, 2 runs (10 atoms, bands at 1 k-point, spin-polarised): 8 s (4×4×4 k-mesh) and 13 s (162 k-points) on 4 vCPUs (AMD EPYC).", "HSE06 single point with band energies (10 atoms, 4×4×4 k-mesh, bands at 3 k-points, spin-polarised): 41 s on 16 vCPUs (AMD EPYC).", "HSE06 single point, 3 runs (spin-polarised, cell with vacuum): from 4.5 min (40 atoms, 9 k-points) to 8.3 min (30 atoms, 16 k-points) on 16 vCPUs (AMD EPYC), summing to 18 min.", "HSE06 single point (60 atoms, 6 k-points, spin-polarised, cell with vacuum): 2.2 h on 16 vCPUs (AMD EPYC).", "Together these used 59 vCPU-hours.", "These runs were for 5 cuts of its faces together."]}}